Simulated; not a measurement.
{"formula": "Ba2Ag2Se3", "space_group": "C2/m", "property": "orbital make-up of the electronic states", "method": {"name": "r²SCAN+rVV10, with Löwdin's projections of the states", "program": "our DFT code", "known_error": "In our tests on 61 crystals, our DFT code and VASP agreed within 0.05 eV on a centre and 1 point on a share nine times in ten, but another choice of orbitals often changes a share by 10 to 60% of itself, and typically moves a centre by 0.1 eV, or by 0.3 for an early metal's d and 0.7 for a metal's p."}, "notes": ["Our DFT code projects the states on free atoms' orbitals, made orthogonal by Löwdin's method, and our own script averages over energy, so counts and shares are approximate.", "A shell's centre is the mean energy of the middle 80% of its filled states, over all its element's atoms, and its marks are the means around their 10% and 90% points. Its count includes its share of the bonds, so a formally empty shell has one too.", "Energies are from the valence-band top, and states are counted down to −12 eV, or −17 for Ba 5p and Se 4p. A shell may have gaps between its marks, so its centre is a mean and needn't be a level. Weight in a distant band can pull a mark far out, and the centre too.", "The shares of the highest filled and the lowest empty state are means over any states that are degenerate with them. Those within 0.3 eV can differ, since a flatter band nearby can outweigh that state.", "The empty d shell of Ba is projected on for the shares, and not for the counts.", "The d shell of Ba is wide enough to take in part of the neighbours' states, so its weight in the filled states can be too high.", "These states are calculated without spin–orbit coupling, which would split Ba 5p and Se 4p.", "The remaining notes are on the crystal's structure and ground state.", "r²SCAN+rVV10 puts Cu's and Ag's filled d levels too high, so such a compound's gap is typically 0.6 to 1.1 eV too narrow, and can close."], "caution": "Some of these results are doubtful; see the notes after them.", "values": {"filled_shells": {"Ag 4d": {"electrons_per_atom": 9.9, "centre_eV": -3.56, "lower_mark_eV": -4.4, "upper_mark_eV": -1.8}, "Ba 5p": {"electrons_per_atom": 6.0, "centre_eV": -12.77, "lower_mark_eV": -13.5, "upper_mark_eV": -11.6}, "Se 4p": {"electrons_per_atom": 5.2, "centre_eV": -2.04, "lower_mark_eV": -4.2, "upper_mark_eV": -0.6}}, "shares_within_0.3_eV_of_the_valence_band_top_percent": {"Se 4p": 73, "Ag 4d": 19, "Ba 5d": 5, "the rest": 3}, "shares_within_0.3_eV_of_the_conduction_band_bottom_percent": {"Se 4p": 15, "Ba 5d": 5, "Ag 4d": 1, "the rest": 79}, "shares_of_the_highest_filled_state_percent": {"Se 4p": 75, "Ag 4d": 21, "Ba 5d": 2, "the rest": 2}, "shares_of_the_lowest_empty_state_percent": {"Se 4p": 10, "Ba 5d": 2, "Ag 4d": 1, "the rest": 87}}, "structure": {"cell": {"a": 16.231, "b": 4.383, "c": 12.949, "beta": 121.57}, "sites": [["Ag", "4i", 0.0391, 0, 0.3316], ["Ag", "4i", 0.4132, 0, 0.3312], ["Ba", "4i", 0.2637, 0, 0.6593], ["Ba", "4i", 0.4007, 0, 0.0452], ["Se", "4i", 0.0861, 0, 0.1593], ["Se", "4i", 0.1644, 0, 0.8208], ["Se", "4i", 0.387, 0, 0.5233]], "relaxed_in": "r²SCAN+rVV10", "starting_structure": "a calculated one from the Alexandria database"}, "ground_state": {"method": "r²SCAN+rVV10", "program": "our DFT code", "energy_above_hull_meV_per_atom": 24, "magnetic_order": "none"}, "notes_on_the_results": {"notes": ["The highest energy at which Ba 5p holds most of the states is −12.35 eV, with no empty range between that and the next filled states.", "The rest of the states lies in shells that aren't named, such as most elements' outer s, or in no orbital, as between the atoms. At the conduction-band bottom it is so large that the named shells are a poor description. Most metals' empty p shells aren't projected on, so their neighbours' counts and shares take in part of that weight."]}, "run_times": {"this_property": ["Our DFT code, r²SCAN+rVV10 single point with density of states, 2 runs (14 atoms, 6×6×6 k-mesh, 14×14×14 k-mesh for the density of states): 12 to 14 min each on 16 vCPUs (AMD EPYC).", "Of these, the runs added for the analysis of the shells (methods run: r²SCAN+rVV10) used 3.3 vCPU-hours.", "Of these, the runs added for the analysis of the band edges (methods run: r²SCAN+rVV10) used 3.8 vCPU-hours.", "A calculation may also rest on runs that weren't added for it."]}}